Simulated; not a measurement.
{"material": "amorphous Al₈₂Sr₁₃Zr₅ oxide", "nominal_atomic_percent": {"Al": 33.33, "O": 59.35, "Sr": 5.28, "Zr": 2.03}, "how_its_cells_were_made": "The learned potential PET-MAD-S 1.6 cooled 6 melts of about 102 atoms (starting temperature 3300 to 3500 K) at 72 to 78 K/ps, with its pressure corrected to DFT's, to 45% of their starting temperature, and then to 300 K in a few ps. VASP, in r²SCAN+rVV10 without spin, then relaxed each glass's atoms and volume at 0 K. Springs kept the hot anions from pairing. So fast a quench leaves more disorder than a real glass has, and the composition may really crystallise or unmix.", "cells": 6, "density": {"method": "The volume that VASP's r²SCAN+rVV10 gave after the learned potential's quench.", "known_error": "It was 4% from the measured density (root mean square) in 45 oxide glasses and dense films.", "g_per_cm3": 3.48}, "thermal_conductivity": {"method": "Calculated by the harmonic theory of Allen and Feldman, in r²SCAN+rVV10 without spin, by our plane-wave PAW DFT code. That relaxed each cell's atoms again at its volume, to 0.003 eV/Å, and found its force constants by perturbation theory, at 500 eV and Γ. They were interpolated to 4×4×4 wavevectors, with the long-ranged forces of the Born charges. A mode's diffusivity sums its couplings to the others by the heat flux, and we gave that sum's delta function a Gaussian's standard deviation of 1.3 to 1.4 meV, which is four spacings of the lower half of the modes. The modes have Bose–Einstein statistics, and the structure is frozen at every temperature. Anharmonicity, the long free paths of sound waves, any electrons' heat and a film's interfaces are left out.", "known_error": "It usually reads low, and it failed its check on films. For about 55 bulk oxide glasses at room temperature, it gave a median 0.8 of the measured value, and 0.65 to 1.1 for eight in ten. About a quarter of those were measured as diffusivities, which we multiplied by our own heat capacities. For 19 oxide and nitride films the median was 0.8 too, but that range was 0.5 to 1.6, and it predicted the changes between one laboratory's films no better than assuming none. In–Zn and In–Ga–Zn oxides read 0.45 to 0.75, and no oxide of Hf or Zr could be checked. Other temperatures are nearly unchecked, and the cold values can be much lower still, as Si₃N₄'s was at 100 K.", "numerical_tests": "In tests on three to fourteen oxide cells each, other k-points, a higher cutoff or HSE06 moved the value at 300 K by under 2%. Twice the atoms moved Al₂O₃'s by 2%, and SiO₂'s by −1 ± 8%. VASP's force constants, with our own sum, agreed within 3% in two cells.", "cautions": ["Some of these results are doubtful; see the notes after them."], "at_300_k_w_per_m_k": 1.18, "its_standard_error_over_the_cells": 0.03, "by_cell_at_300_k_w_per_m_k": {"1": 1.14, "2": 1.16, "3": 1.1, "4": 1.2, "5": 1.15, "6": 1.32}, "thermal_diffusivity_at_300_k_mm2_per_s": 0.504, "by_temperature_w_per_m_k": {"100 K": 0.489, "150 K": 0.743, "200 K": 0.934, "250 K": 1.08, "300 K": 1.18, "400 K": 1.31, "500 K": 1.39, "600 K": 1.44}, "notes_on_the_results": {"cautions": ["In cells 1, 4 and 6, some interpolated modes away from Γ are imaginary, and are left out."]}}, "minimum_thermal_conductivity": {"method": "Cahill and Pohl's formula, for comparison, with the speeds of sound from Voigt's averages of VASP's r²SCAN+rVV10 elastic constants. For those a learned potential proposed how the ions follow a strain.", "known_error": "For about 75 oxides and nitrides, the value at 300 K was a median 1.0 times the measured one, and 0.7 to 1.6 for eight in ten. Such cells' Young's moduli average about a fifth under the measured ones, so the speeds are probably a tenth low.", "longitudinal_and_transverse_speeds_km_per_s": [6.72, 3.59], "at_300_k_w_per_m_k": 1.2, "at_high_temperature_w_per_m_k": 1.5}, "thermodynamics": {"method": "Our harmonic sums over the same r²SCAN+rVV10 modes of our DFT code, at constant volume.", "known_error": "They weren't checked against measurements. They leave out anharmonicity, expansion, the glass transition and the configurational entropy.", "heat_capacity_j_per_g_k": {"100 K": 0.225, "150 K": 0.368, "200 K": 0.491, "250 K": 0.592, "300 K": 0.671, "400 K": 0.78, "500 K": 0.846, "600 K": 0.887}, "vibrational_entropy_at_300_k_j_per_k_and_mole_of_atoms": 15.3, "zero_point_energy_mev_per_atom": 85.2}, "vibrations": {"method": "Our sums over the same harmonic r²SCAN+rVV10 modes and Allen–Feldman diffusivities of our DFT code, with the cells pooled. A participation ratio is 1 where all atoms share a mode's energy equally.", "known_error": "They weren't checked against measurements. In four cells of various glasses, VASP's wavenumbers agreed within about 5 cm⁻¹ (root mean square). So small a cell describes the lowest band poorly, and overstates a localised mode's participation ratio.", "columns": ["per cent of the modes", "their mean diffusivity in mm²/s", "per cent of the conductivity at 300 K", "their mean participation ratio at Γ", "per cent of the infrared intensity at Γ, by the Born charges of every cell"], "by_wavenumber_per_cm": {"0 to 100": [5.0, 0.769, 11.3, 0.13, 1.0], "100 to 200": [12.9, 0.609, 22.3, 0.36, 3.3], "200 to 300": [14.6, 0.6, 23.1, 0.49, 5.4], "300 to 400": [14.0, 0.528, 17.5, 0.48, 9.2], "400 to 500": [11.5, 0.436, 10.3, 0.45, 10.9], "500 to 600": [10.5, 0.364, 6.6, 0.39, 14.3], "600 to 700": [10.5, 0.291, 4.3, 0.34, 19.7], "700 to 800": [9.1, 0.247, 2.5, 0.27, 19.3], "800 to 900": [7.8, 0.245, 1.7, 0.21, 11.6], "900 to 1000": [3.7, 0.224, 0.6, 0.12, 4.7], "1000 to 1100": [0.3, 0.07, 0.0, 0.03, 0.6]}}, "dielectric_response": {"method": "Perturbation theory in r²SCAN+rVV10 by our DFT code, on a shifted 2×2×2 mesh, with the ions' part from the harmonic modes at Γ. One soft mode can dominate that part in a cell, so these are medians over every cell.", "known_error": "These weren't themselves checked against measurements. In 356 oxide cells both constants were a median 2% above those of a method in VASP, whose static constant erred by about 25% against measured oxides. That one was 1.6 to 1.8 times too high for five of nine films with much La or Zr, and only 0.4 to 0.6 of the four highest measured constants, those of Nb₂O₅, SrTa₂O₆, LaLuO₃ and a bismuth borate.", "electronic_dielectric_constant": 2.93, "static_dielectric_constant": 10.7, "mean_born_charges_e": {"Al": 2.72, "O": -1.9, "Sr": 2.48, "Zr": 4.35}}, "run_times": ["r²SCAN+rVV10 relaxation, perturbation theory with a field and Allen–Feldman sums in our DFT code, 6 runs (101 to 103 atoms): 348 to 435 s each on 16 vCPUs (AMD EPYC)."]}